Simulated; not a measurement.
{"formula": "Sc2Ir5P2", "space_group": "P4/mmm", "property": "electric field gradients and quadrupole couplings", "method": {"name": "r²SCAN", "program": "dft", "known_error": "These runs use's own PAW data, which differ from the ground state's."}, "notes": ["The gradients are for atoms at rest. Vzz is the tensor's principal value of largest size. A coupling is the size of eQVzz/h, for the isotope's tabulated quadrupole moment Q (Stone, IAEA, INDC(NDS)-0833, 2021). A site's number counts its element's sites in the structure's order.", "Spin–orbit coupling is left out, which can move the gradients at and beside Ir. In our tests it moved some heavy elements' by next to nothing, and Bi's in Bi₂Se₃ by over half."], "caution": "Some of these results are doubtful; see the notes after them.", "values": {"sites": {"Sc1": {"Vzz_1e21_V_per_m2": 0.09, "asymmetry": 0.0, "isotope": "45Sc", "quadrupole_coupling_size_MHz": 0.477, "highest_NQR_line_MHz": 0.102}, "Sc2": {"Vzz_1e21_V_per_m2": -4.16, "asymmetry": 0.0, "isotope": "45Sc", "quadrupole_coupling_size_MHz": 22.1, "highest_NQR_line_MHz": 4.75}, "Ir1": {"Vzz_1e21_V_per_m2": -6.35, "asymmetry": 0.0, "Vzz_axis": "along c (towards a neighbouring P)", "isotope": "191Ir", "quadrupole_coupling_size_MHz": 125, "highest_NQR_line_MHz": 62.7}, "Ir2": {"Vzz_1e21_V_per_m2": 1.92, "asymmetry": 0.82, "Vzz_axis": "along c", "isotope": "191Ir", "quadrupole_coupling_size_MHz": 37.9, "highest_NQR_line_MHz": 21.0}, "P": {"Vzz_1e21_V_per_m2": 3.48, "asymmetry": 0.0}}}, "structure": {"cell": {"a": 4.006, "c": 8.431}, "sites": [["Sc", "1a", 0, 0, 0], ["Sc", "1b", 0, 0, 0.5], ["Ir", "1c", 0.5, 0.5, 0], ["Ir", "4i", 0, 0.5, 0.2374], ["P", "2h", 0.5, 0.5, 0.3689]], "relaxed_in": "r²SCAN", "starting_structure": "a calculated one from the Alexandria database"}, "ground_state": {"method": "r²SCAN", "program": "dft", "energy_above_hull_meV_per_atom": 0, "magnetic_order": "none"}, "notes_on_the_results": {"notes": ["By Löwdin's projections in the DFT code, Ir1's d orbitals hold 8.05 electrons, and dxy + dx²−y² − (dxz + dyz)/2 − dz² is +0.03, with z along the axis of Vzz; Ir2's d orbitals hold 8.06 electrons, and dxy + dx²−y² − (dxz + dyz)/2 − dz² is −0.12, with z along the axis of Vzz. These counts move charge from anions to cations, so they compare only between sites with like neighbours, and to about 0.03 electron. A positive imbalance makes Vzz more positive, but uneven p orbitals, which aren't counted, often outweigh it.", "The gradient at Ir1 and Ir2 is less sure than the known error says.", "At Sc1, Sc2 and P, a coarser mesh of k-points may change the gradient by up to a quarter, or by 0.04 × 10²¹ V/m² where it is small.", "Where the asymmetry is near 1, Vzz's sign and axis say little."]}, "run_times": {"this_property": ["r²SCAN single point with electric field gradients (9 atoms, 2,800 k-points): 89 s on 4 vCPUs (Intel Xeon).", "r²SCAN single point with electric field gradients on a coarser k-mesh as a check (9 atoms, 1,352 k-points): 73 s on 4 vCPUs (Intel Xeon).", "r²SCAN single point (9 atoms, 648 k-points): 21 s on 4 vCPUs (AMD EPYC).", "Together these used 12 vCPU-minutes."]}}